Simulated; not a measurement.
{"formula": "In4GaBi", "space_group": "Immm", "property": "electric field gradients and quadrupole couplings", "method": {"name": "r²SCAN", "program": "dft", "known_error": "In our tests on 74 crystals, 83 quadrupole couplings of various elements lay typically 10% from the measured ones, and within 25% four times in five, though small ones can be far off."}, "notes": ["The gradients are for atoms at rest. Vzz is the tensor's principal value of largest size. A coupling is the size of eQVzz/h, for the isotope's tabulated quadrupole moment Q (Stone, IAEA, INDC(NDS)-0833, 2021, and for Bi arXiv:2503.19488). A site's number counts its element's sites in the structure's order. The gradients are calculated with harder PAW data than usual, which can change the gradients at elements other than Bi by about a tenth.", "Spin–orbit coupling is left out, which can move the gradients at and beside In and Bi. In our tests it moved some heavy elements' by next to nothing, and Bi's in Bi₂Se₃ by over half."], "caution": "Some of these results are doubtful; see the notes after them.", "structure": {"cell": {"a": 5.237, "b": 7.996, "c": 15.69}, "sites": [["In", "4g", 0, 0.3186, 0], ["In", "4i", 0, 0, 0.1755], ["In", "8l", 0, 0.2344, 0.3694], ["Ga", "4e", 0.2581, 0, 0], ["Bi", "4j", 0.5, 0, 0.2936]], "relaxed_in": "r²SCAN", "starting_structure": "a calculated one from the Alexandria database"}, "values": {"sites": {"In1": {"Vzz_1e21_V_per_m2": 11.5, "asymmetry": 0.8, "isotope": "115In", "quadrupole_coupling_size_MHz": 214, "highest_NQR_line_MHz": 33.7}, "In2": {"Vzz_1e21_V_per_m2": 11.8, "asymmetry": 0.2, "isotope": "115In", "quadrupole_coupling_size_MHz": 219, "highest_NQR_line_MHz": 36.5}, "In3": {"Vzz_1e21_V_per_m2": 2.82, "asymmetry": 0.95, "isotope": "115In", "quadrupole_coupling_size_MHz": 52.6, "highest_NQR_line_MHz": 8.08}, "Ga": {"Vzz_1e21_V_per_m2": -4.94, "asymmetry": 0.29, "isotope": "69Ga", "quadrupole_coupling_size_MHz": 20.4, "highest_NQR_line_MHz": 10.4}, "Bi": {"Vzz_1e21_V_per_m2": -13.4, "asymmetry": 0.46, "Vzz_axis": "along b", "isotope": "209Bi", "quadrupole_coupling_size_MHz": 137, "highest_NQR_line_MHz": 22.5}}}, "ground_state": {"method": "r²SCAN", "program": "dft", "energy_above_hull_meV_per_atom": 99, "magnetic_order": "none"}, "notes_on_the_results": {"notes": ["By Löwdin's projections, Bi's p orbital along the axis of Vzz holds 1.07 electrons, and the two across it 1.00 each on average. These counts move charge from anions to cations, so they compare only between sites with like neighbours, and to about 0.03 electron. In our tests an imbalance of under 0.2 electron followed the gradient poorly.", "At In1, In2, In3 and Ga, a coarser mesh of k-points may change the gradient by up to a quarter, or by 0.04 × 10²¹ V/m² where it is small.", "Where the asymmetry is near 1, Vzz's sign and axis say little.", "The remaining notes are on the crystal's structure and ground state.", "The crystal's relaxation began in space group C2/m with 12 atoms in the primitive cell, and ended within 0.03 Å of the higher symmetry of space group Immm.", "Started from a learned potential's guess instead, DFT relaxes the crystal into another form, with space group C2/m and 27.34 Å³ per atom, which is 20 meV per atom lower, and which the energy above the hull doesn't count."]}, "run_times": {"this_property": ["r²SCAN single point with electric field gradients, 2 runs (12 atoms, 800 eV cutoff): 59 s (324 k-points) and 2.0 min (576 k-points) on 16 vCPUs (Intel Xeon).", "r²SCAN single point (12 atoms, 288 k-points): 26 s on 16 vCPUs (Intel Xeon).", "Together these used 55 vCPU-minutes."]}}